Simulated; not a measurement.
{"formula": "NbRu", "space_group": "P4/mmm", "property": "pair of antisites", "of": {"defect": "Nb and Ru on each other's sites", "charge": 0}, "method": {"name": "r²SCAN supercell, relaxed in a fixed cell", "program": "dft", "known_error": "It wasn't checked against measurement; in seven tests a larger cell changed it by up to 0.34 eV, and may change it by more where the two atoms aren't neighbours or leave their sites."}, "notes": ["The remaining notes are on the crystal's structure and ground state.", "A real form can lie above another if it is made at high pressure or temperature. DFT can also misrank two forms, as r²SCAN puts rutile above anatase, and hcp Co above bcc."], "caution": "The crystal's structure or ground state is in some doubt; see the notes after the results.", "values": {"energy_to_exchange_two_nearby_atoms_eV": null}, "structure": {"cell": {"a": 3.051, "c": 3.39}, "sites": [["Nb", "1a", 0, 0, 0], ["Ru", "1d", 0.5, 0.5, 0.5]], "relaxed_in": "r²SCAN", "starting_structure": "a calculated one from the Materials Project"}, "ground_state": {"method": "r²SCAN", "program": "dft", "energy_above_hull_meV_per_atom": 80, "magnetic_order": "none"}, "notes_on_the_results": {"notes": ["Its energy isn't settled. The crystal itself has a lower form, into which the defect lets it relax. With both atoms back on their own sites, the supercell of 48 atoms relaxes to 74 meV per atom under the crystal, or 3.58 eV in all. There Nb has moved furthest, by 0.38 Å, and to within 0.1 Å the space group is P-1. In a supercell of 48 atoms that repeats every 9.3 Å, the calculation gave 1.54 eV for the exchange of Nb–Ru (2.74 Å). The swap is set against the supercell relaxed without it, which lies 3.58 eV under the undistorted crystal. A lone swap's energy in this crystal may be very different, so nothing here counts as a value. A learned potential (PET-OMat) finds the crystal itself ready to distort, as DFT does, so DFT started from the undistorted crystal. Other minima weren't looked for, and one may be lower.", "The remaining notes are on the crystal's structure and ground state.", "The crystal lies 80 meV per atom above another structure of this formula, one built by analogy with a form of Nb₅VRu₆, in space group Immm."]}, "run_times": {"this_property": ["The learned potential PET-OMat, relaxations of a supercell with an antisite pair (48 atoms, 1 defect position): 16 s on 16 vCPUs (AMD EPYC).", "r²SCAN relaxation in a fixed cell, 2 runs (48 atoms, 3×3×3 k-mesh): 14 min (14 steps) and 17 min (8 steps) on 16 vCPUs.", "r²SCAN single point, 4 runs (48 atoms): from 3.9 min (3×3×3 k-mesh, spin-polarised) to 19 min (210 k-points) on 16 vCPUs, summing to 41 min.", "r²SCAN single point, 2 runs (2 atoms): 3 s (648 k-points) and 32 s (5,040 k-points) on 4 vCPUs (AMD EPYC).", "Together these used 19 vCPU-hours.", "Its runs, timed or not, include those on the perfect crystal."]}}